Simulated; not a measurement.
{"subject": "Diffusion of Si along the coincidence interface of Cu(111) with Al-terminated α-Al2O3(0001)", "series": ["Solutes and the host's own atoms diffusing along the coincidence interface of Cu(111) with Al-terminated α-Al2O3(0001), in which the moving element changes", "Diffusion of Si along interfaces of Cu (fcc), in which the liner or cap changes"], "method": "Plane-wave PAW r²SCAN, at a cutoff of 540 eV, with no spin–orbit coupling, zero-point energy, tunnelling or entropy. The periodic cell has 175 sites and one defect, 9.1 Å from its images. Its size is fixed, as are the atoms at its second interface, 15.0 Å away through the Cu and 10.1 Å on the other side. The perfect crystal's cell has 108 sites, and meshes that are about as dense. A learned potential proposed the defect's forms and the hops between them, some of several atoms at once, from 4.5 Å into the Cu, where heights are negative, to 1.0 Å beyond the interface. The guest wasn't tried on the sites of the Al2O3 or inside that, where it may lie lower. An optimiser of ours then relaxed on r²SCAN's forces the forms that might be lowest, and the forms and saddles of the lowest routes, aiming at 0.03 eV/Å, on 6 k-points and with a Gaussian smearing of 0.25 eV. Those runs had no spin. It passed by those of the host's hops that the potential, corrected by the case's DFT results, put about 0.3 eV or more under their route's top. Hops in which atoms pass from site to site in a ring round the cell were left out. Each relaxed hop was traced from end to end, in steps that move no atom by more than about 1 Å, so a short one may have no points but its ends and its top. No frequencies were calculated. Each energy is a single point on 33 k-points, with a search for lower electronic states, extrapolated from a smearing of 0.15 eV. There the program solves a few k-points and interpolates to the rest, and the search's trials take a coarser mesh. The other methods are such single points on r²SCAN's deciding structures, on 33 k-points, scaled to their own volume of Cu: PBEsol (510 eV, lengths × 0.9964) and RPBE (510 eV, lengths × 1.0269). Lengths, charges and moments are r²SCAN's. A route is a chain of hops that carries Si on without end, at least partly along the named direction, and its migration barrier is its highest point over that defect's lowest form. A guest and its vacancy or extra atom travel together, within about half the cell's width, so routes on which they part are left out. Each activation energy counts from the lowest state in its own cell, so where the interface binds the mover it can have a higher one than the crystal and still carry more. An activation energy adds the cost of forming that defect from the lowest state of Si in the same cell, with the host's atoms taken from or given to the perfect crystal.", "known_errors": "In random cases without a gap, a second search, twice as hard and on another potential, changed the easiest direction's value by 0.03 eV on average (2% of the mean value), and by over 0.1 eV in 4 of 32, and the other direction's by 0.02 eV on average (1% of the mean value), and by over 0.1 eV in 3 of 32. In tests, mostly of metals' grain boundaries, a new search in a cell of about twice the area changed the easiest direction's value by 0.15 eV on average (8% of the mean value), and by over 0.1 eV in 7 of 12, and the other direction's by 0.13 eV on average (6% of the mean value), and by over 0.1 eV in 3 of 11. One ordered boundary or interface at 0 K isn't a real one, which is more disordered and has many routes.", "lab_check": "This sort missed its lab check, of activation energies along wires' interfaces. Differences between liners or caps were off by 0.39 eV, or 128% of their measured size. Real liners and caps are often amorphous, and ours are crystals.", "clean_interface": {"method": "r²SCAN", "surface_cells_of_wire_and_partner": [13, 4], "angle_between_their_shortest_lattice_vectors_deg": 13.9, "wire_strain_percent": 0, "partner_principal_strains_percent": [-4.2, -4.2], "wire_thickness_A": 15.0, "partner_thickness_A": 10.1, "wire_atoms_in_a_full_layer": 13, "wire_atoms_added_at_the_interface": 4, "wires_outer_layers": [{"atoms": 4, "spacing_from_the_partners_first_layer_A": 0.79}, {"atoms": 13, "spacing_from_the_partners_first_layer_A": 2.64}], "pairs_across_the_interface": {"Cu-Al": {"shortest_A": 2.63, "within_3.04_A": {"pairs_per_nm2": 30.6, "mean_A": 2.77}}, "Cu-O": {"shortest_A": 2.0, "within_2.38_A": {"pairs_per_nm2": 16.7, "mean_A": 2.08}}}, "work_of_parting_one_layer_within_the_wire_J_m2": 2.94, "found_by": "learned potentials' searches over translations and the number of the wire's atoms, with the lowest forms relaxed in r²SCAN. The orientation and termination were chosen, and the interface was kept sharp."}, "doubts": ["Some of these results are doubtful; see the notes after them."], "in_the_perfect_crystal": [{"defect": "Si on a site", "searched": {"PET-MAD": {"starts": 5, "forms": 1}, "r²SCAN": {"forms": 1}}, "forms": [{"form": "A", "Si": {"neighbours_A": {"Cu": [2.52, 2.52, 2.52, 2.52, 2.52, 2.52, 2.52, 2.52, 2.52, 2.52, 2.52, 2.52]}, "next_atom_beyond_those_A": 3.6, "Voronoi_volume_A3": 11.3, "from_the_nearest_Cu_site_A": 0.0, "Bader_charge_e": 0.1}, "over_the_lowest_form_eV": {"r²SCAN": 0.0}}], "lowest_form_over_the_lowest_state_of_Si_here_eV": {"r²SCAN": 0.0, "PBEsol": 0.0, "RPBE": 0.0}}, {"defect": "Si in place of Cu, with one Cu vacancy", "searched": {"PET-MAD": {"starts": 20, "forms": 6, "paths": 10}, "r²SCAN": {"forms": 3, "paths": 2}}, "forms": [{"form": "A", "Si": {"neighbours_A": {"Cu": [2.48, 2.48, 2.48, 2.48, 2.51, 2.52, 2.52, 2.52, 2.52, 2.52, 2.53]}, "next_atom_beyond_those_A": 3.58, "Voronoi_volume_A3": 11.9, "from_the_nearest_Cu_site_A": 0.01, "Bader_charge_e": 0.1}, "emptiest_Cu_site_before_it_was_emptied": {"neighbours_A": {"Cu": [2.53, 2.53, 2.53, 2.53, 2.53, 2.53, 2.53, 2.53, 2.53, 2.53, 2.53, 2.53]}, "next_atom_beyond_those_A": 3.58, "Voronoi_volume_A3": 11.4}, "nearest_atom_to_that_site_now_A": 2.47, "Si_to_that_A": 2.52, "over_the_lowest_form_eV": {"r²SCAN": 0.0}}, {"form": "B", "Si": {"neighbours_A": {"Cu": [2.5, 2.5, 2.5, 2.5, 2.51, 2.51, 2.52, 2.52, 2.53, 2.53, 2.53, 2.53]}, "next_atom_beyond_those_A": 3.6, "Voronoi_volume_A3": 11.3, "from_the_nearest_Cu_site_A": 0.03, "Bader_charge_e": 0.09}, "emptiest_Cu_site_before_it_was_emptied": {"neighbours_A": {"Cu": [2.53, 2.53, 2.53, 2.53, 2.53, 2.53, 2.53, 2.53, 2.53, 2.53, 2.53, 2.53]}, "next_atom_beyond_those_A": 3.58, "Voronoi_volume_A3": 11.4}, "nearest_atom_to_that_site_now_A": 2.49, "Si_to_that_A": 3.54, "over_the_lowest_form_eV": {"r²SCAN": 0.04}}], "lowest_form_over_the_lowest_state_of_Si_here_eV": {"r²SCAN": 1.04, "PBEsol": 1.14, "RPBE": 0.91}, "main_hops": [{"hop": 1, "between_forms": ["A", "A"], "atoms_that_move_A": [["Cu", 2.42]], "Cu_at_the_top": {"neighbours_A": {"Si": [2.29], "Cu": [2.33, 2.35, 2.36, 2.67, 2.67, 2.76, 2.76]}, "next_atom_beyond_those_A": 3.26, "Voronoi_volume_A3": 14.3, "Bader_charge_e": 0.02}, "top_over_its_two_ends_eV": {"r²SCAN": [0.68, 0.68]}, "top_over_the_lowest_form_eV": {"r²SCAN": 0.68}}, {"hop": 2, "between_forms": ["A", "A"], "atoms_that_move_A": [["Si", 2.52]], "Si_at_the_top": {"neighbours_A": {"Cu": [2.28, 2.29, 2.29, 2.29, 2.72, 2.72, 2.72, 2.72]}, "next_atom_beyond_those_A": 3.33, "Voronoi_volume_A3": 14.1, "Bader_charge_e": 0.31}, "top_over_its_two_ends_eV": {"r²SCAN": [0.77, 0.77]}, "top_over_the_lowest_form_eV": {"r²SCAN": 0.77}}], "lowest_route_in_any_direction": {"hops_in_a_repeat": 4, "repeat_A": 2.53, "highest_hop": 2, "migration_barrier_eV": {"r²SCAN": 0.77, "PBEsol": 0.73, "RPBE": 0.65}}}, {"defect": "Si as an interstitial, or on a site beside an interstitial Cu atom", "not_calculated": "The learned potential put this defect's forms, and any routes that it found, over 1 eV above another's."}], "at_the_interface": [{"defect": "Si on a site", "searched": {"PET-MAD": {"starts": 28, "forms": 12}, "r²SCAN": {"forms": 2}}, "forms": [{"form": "A", "Si": {"height_A": 0.64, "neighbours_A": {"O": [1.72, 1.72, 1.76]}, "next_atom_beyond_those_A": 2.24, "Voronoi_volume_A3": 9.7, "from_the_nearest_Cu_site_A": 0.37, "Bader_charge_e": 2.02}, "over_the_lowest_form_eV": {"r²SCAN": 0.0}}, {"form": "B", "Si": {"height_A": 0.63, "neighbours_A": {"O": [1.73, 1.73, 1.73]}, "next_atom_beyond_those_A": 2.46, "Voronoi_volume_A3": 9.1, "from_the_nearest_Cu_site_A": 0.3, "Bader_charge_e": 1.97}, "over_the_lowest_form_eV": {"r²SCAN": 0.04}}]}, {"defect": "Si in place of Cu, with one Cu vacancy", "searched": {"PET-MAD": {"starts": 292, "forms": 258, "paths": 399}, "r²SCAN": {"forms": 19, "paths": 19, "further_tops_looked_at": 1}}, "forms": [{"form": "A", "Si": {"height_A": 0.66, "neighbours_A": {"O": [1.69, 1.72, 1.74]}, "next_atom_beyond_those_A": 2.27, "Voronoi_volume_A3": 9.5, "from_the_nearest_Cu_site_A": 0.39, "Bader_charge_e": 2.08}, "emptiest_Cu_site_before_it_was_emptied": {"height_A": 0.31, "neighbours_A": {"O": [2.0, 2.07, 2.19], "Cu": [2.27, 2.49, 2.49]}, "next_atom_beyond_those_A": 2.63, "Voronoi_volume_A3": 11.8}, "nearest_atom_to_that_site_now_A": 1.87, "Si_to_that_A": 4.41, "over_the_lowest_form_eV": {"r²SCAN": 0.0}}, {"form": "B", "Si": {"height_A": 0.65, "neighbours_A": {"O": [1.71, 1.71, 1.73]}, "next_atom_beyond_those_A": 2.29, "Voronoi_volume_A3": 9.5, "from_the_nearest_Cu_site_A": 0.39, "Bader_charge_e": 2.08}, "emptiest_Cu_site_before_it_was_emptied": {"height_A": 0.31, "neighbours_A": {"O": [2.0, 2.07, 2.19], "Cu": [2.27, 2.49, 2.49]}, "next_atom_beyond_those_A": 2.63, "Voronoi_volume_A3": 11.8}, "nearest_atom_to_that_site_now_A": 1.87, "Si_to_that_A": 4.53, "over_the_lowest_form_eV": {"r²SCAN": 0.01}}, {"form": "C", "Si": {"height_A": 0.65, "neighbours_A": {"O": [1.71, 1.72, 1.72]}, "next_atom_beyond_those_A": 2.41, "Voronoi_volume_A3": 9.1, "from_the_nearest_Cu_site_A": 0.32, "Bader_charge_e": 2.05}, "emptiest_Cu_site_before_it_was_emptied": {"height_A": 0.31, "neighbours_A": {"O": [2.0, 2.07, 2.19], "Cu": [2.27, 2.49, 2.49]}, "next_atom_beyond_those_A": 2.63, "Voronoi_volume_A3": 11.8}, "nearest_atom_to_that_site_now_A": 1.86, "Si_to_that_A": 4.35, "over_the_lowest_form_eV": {"r²SCAN": 0.06}}, {"form": "D", "Si": {"height_A": 0.67, "neighbours_A": {"O": [1.69, 1.71, 1.74]}, "next_atom_beyond_those_A": 2.24, "Voronoi_volume_A3": 9.7, "from_the_nearest_Cu_site_A": 0.4, "Bader_charge_e": 2.1}, "emptiest_Cu_site_before_it_was_emptied": {"height_A": 0.33, "neighbours_A": {"O": [2.07, 2.07, 2.07]}, "next_atom_beyond_those_A": 2.39, "Voronoi_volume_A3": 11.4}, "nearest_atom_to_that_site_now_A": 2.05, "Si_to_that_A": 4.5, "over_the_lowest_form_eV": {"r²SCAN": 0.11}}, {"form": "E", "Si": {"height_A": 0.45, "neighbours_A": {"O": [1.72, 1.73, 1.76]}, "next_atom_beyond_those_A": 2.23, "Voronoi_volume_A3": 9.2, "from_the_nearest_Cu_site_A": 1.92, "Bader_charge_e": 2.06}, "emptiest_Cu_site_before_it_was_emptied": {"height_A": 0.31, "neighbours_A": {"O": [2.0, 2.07, 2.19], "Cu": [2.27, 2.49, 2.49]}, "next_atom_beyond_those_A": 2.63, "Voronoi_volume_A3": 11.8}, "nearest_atom_to_that_site_now_A": 1.98, "Si_to_that_A": 2.46, "over_the_lowest_form_eV": {"r²SCAN": 1.38}}, {"form": "F", "Si": {"height_A": 0.67, "neighbours_A": {"O": [1.71, 1.71, 1.74]}, "next_atom_beyond_those_A": 2.22, "Voronoi_volume_A3": 9.9, "from_the_nearest_Cu_site_A": 0.41, "Bader_charge_e": 2.04}, "emptiest_Cu_site_before_it_was_emptied": {"height_A": -1.44, "neighbours_A": {"Cu": [2.48, 2.48, 2.49, 2.53, 2.57, 2.58, 2.59, 2.6, 2.6, 2.63]}, "next_atom_beyond_those_A": 2.92, "Voronoi_volume_A3": 13.3}, "nearest_atom_to_that_site_now_A": 2.2, "Si_to_that_A": 4.59, "over_the_lowest_form_eV": {"r²SCAN": 1.47}}, {"form": "G", "Si": {"height_A": 0.58, "neighbours_A": {"O": [1.66, 1.73, 1.77]}, "next_atom_beyond_those_A": 2.26, "Voronoi_volume_A3": 9.4, "from_the_nearest_Cu_site_A": 1.15, "Bader_charge_e": 2.13}, "emptiest_Cu_site_before_it_was_emptied": {"height_A": 0.31, "neighbours_A": {"O": [2.0, 2.07, 2.19], "Cu": [2.27, 2.49, 2.49]}, "next_atom_beyond_those_A": 2.63, "Voronoi_volume_A3": 11.8}, "nearest_atom_to_that_site_now_A": 1.83, "Si_to_that_A": 4.11, "host_atoms_well_off_their_sites": 1, "over_the_lowest_form_eV": {"r²SCAN": 1.71}}], "lowest_form_over_the_lowest_state_of_Si_here_eV": {"r²SCAN": 0.0, "PBEsol": 0.0, "RPBE": 0.0}, "main_hops": [{"hop": 1, "between_forms": ["E", "B"], "atoms_that_move_A": [["Si", 2.66], ["Cu", 0.89], ["Cu", 0.87], ["Cu", 0.85], ["Cu", 0.84]], "Si_at_the_top": {"height_A": 0.36, "neighbours_A": {"O": [1.66, 1.72]}, "next_atom_beyond_those_A": 2.27, "Voronoi_volume_A3": 10.0, "Bader_charge_e": 1.76}, "top_over_its_two_ends_eV": {"r²SCAN": [0.59, 1.95]}, "top_over_the_lowest_form_eV": {"r²SCAN": 1.96}}, {"hop": 2, "between_forms": ["one that isn't listed", "A"], "atoms_that_move_A": [["Si", 2.76]], "Si_at_the_top": {"height_A": 0.39, "neighbours_A": {"O": [1.67, 1.72]}, "next_atom_beyond_those_A": 2.25, "Voronoi_volume_A3": 9.7, "Bader_charge_e": 1.74}, "top_over_the_lowest_form_eV": {"r²SCAN": 1.96}}, {"hop": 3, "between_forms": ["F", "D"], "atoms_that_move_A": [["Cu", 2.67], ["Cu", 2.29]], "Cu_at_the_top": {"height_A": -1.61, "neighbours_A": {"Cu": [2.26, 2.33, 2.36, 2.4, 2.42, 2.59, 2.6]}, "next_atom_beyond_those_A": 2.91, "Voronoi_volume_A3": 13.3, "Bader_charge_e": 0.03}, "top_over_its_two_ends_eV": {"r²SCAN": [0.5, 1.85]}, "top_over_the_lowest_form_eV": {"r²SCAN": 1.97}}, {"hop": 4, "between_forms": ["E", "G"], "atoms_that_move_A": [["Si", 1.52]], "Si_at_the_top": {"height_A": 0.4, "neighbours_A": {"O": [1.66, 1.72]}, "next_atom_beyond_those_A": 2.22, "Voronoi_volume_A3": 9.9, "Bader_charge_e": 1.8}, "top_over_its_two_ends_eV": {"r²SCAN": [0.6, 0.26]}, "top_over_the_lowest_form_eV": {"r²SCAN": 1.97}}], "lowest_route_along_[-101]": {"hops_in_a_repeat": 16, "repeat_A": {"[-101]": 6.32, "[1-21]": 6.57}, "highest_hop": 4, "migration_barrier_eV": {"r²SCAN": 1.97, "PBEsol": 2.08, "RPBE": 1.65}}, "lowest_route_along_[1-21]": {"hops_in_a_repeat": 16, "repeat_A": {"[-101]": 6.32, "[1-21]": 6.57}, "highest_hop": 4, "migration_barrier_eV": {"r²SCAN": 1.97, "PBEsol": 2.08, "RPBE": 1.65}}}, {"defect": "Si as an interstitial, or on a site beside an interstitial Cu atom", "searched": {"PET-MAD": {"starts": 177, "forms": 60, "paths": 545}, "r²SCAN": {"forms": 14, "paths": 15, "further_tops_looked_at": 13}}, "forms": [{"form": "A", "Si": {"height_A": 0.63, "neighbours_A": {"O": [1.72, 1.73, 1.77]}, "next_atom_beyond_those_A": 2.26, "Voronoi_volume_A3": 9.8, "from_the_nearest_Cu_site_A": 0.36, "Bader_charge_e": 1.96}, "Cu_atom_farthest_off_a_site": {"height_A": 0.04, "neighbours_A": {"O": [2.07, 2.46, 2.54], "Cu": [2.27, 2.33, 2.47, 2.52, 2.61], "Al": [2.52]}, "next_atom_beyond_those_A": 2.81, "Voronoi_volume_A3": 11.3, "from_the_nearest_Cu_site_A": 2.02}, "Si_to_that_A": 3.06, "host_atoms_well_off_their_sites": 1, "over_the_lowest_form_eV": {"r²SCAN": 0.0}}, {"form": "B", "Si": {"height_A": 0.63, "neighbours_A": {"O": [1.72, 1.72, 1.82]}, "next_atom_beyond_those_A": 2.26, "Voronoi_volume_A3": 9.6, "from_the_nearest_Cu_site_A": 0.36, "Bader_charge_e": 1.92}, "Cu_atom_farthest_off_a_site": {"height_A": 0.08, "neighbours_A": {"O": [2.2, 2.38, 2.4], "Cu": [2.29, 2.3, 2.51, 2.51, 2.6, 2.62], "Al": [2.71, 2.76]}, "next_atom_beyond_those_A": 2.86, "Voronoi_volume_A3": 11.1, "from_the_nearest_Cu_site_A": 2.02}, "Si_to_that_A": 2.93, "host_atoms_well_off_their_sites": 1, "over_the_lowest_form_eV": {"r²SCAN": 0.05}}, {"form": "C", "Si": {"height_A": 0.61, "neighbours_A": {"O": [1.75, 1.75, 1.75]}, "next_atom_beyond_those_A": 2.46, "Voronoi_volume_A3": 9.4, "from_the_nearest_Cu_site_A": 0.28, "Bader_charge_e": 1.91}, "Cu_atom_farthest_off_a_site": {"height_A": 0.09, "neighbours_A": {"O": [2.06, 2.38, 2.6], "Cu": [2.27, 2.32, 2.44, 2.47, 2.65], "Al": [2.6, 2.63]}, "next_atom_beyond_those_A": 2.78, "Voronoi_volume_A3": 11.1, "from_the_nearest_Cu_site_A": 1.99}, "Si_to_that_A": 2.97, "host_atoms_well_off_their_sites": 1, "over_the_lowest_form_eV": {"r²SCAN": 0.08}}, {"form": "D", "Si": {"height_A": 0.21, "neighbours_A": {"O": [1.7, 1.74]}, "next_atom_beyond_those_A": 2.24, "Voronoi_volume_A3": 10.5, "from_the_nearest_Cu_site_A": 1.78, "Bader_charge_e": 1.57}, "Cu_atom_farthest_off_a_site": {"height_A": 0.13, "neighbours_A": {"O": [2.17, 2.28, 2.51], "Cu": [2.32, 2.37, 2.45, 2.56, 2.61], "Al": [2.66, 2.66, 2.74]}, "next_atom_beyond_those_A": 3.14, "Voronoi_volume_A3": 11.7, "from_the_nearest_Cu_site_A": 2.04}, "Si_to_that_A": 4.16, "host_atoms_well_off_their_sites": 1, "over_the_lowest_form_eV": {"r²SCAN": 1.25}}], "main_hops": [{"hop": 1, "between_forms": ["one that isn't listed", "D"], "atoms_that_move_A": [["Cu", 2.49], ["Si", 0.96]], "Si_at_the_top": {"height_A": 0.34, "neighbours_A": {"O": [1.71, 1.72]}, "next_atom_beyond_those_A": 2.21, "Voronoi_volume_A3": 10.1, "Bader_charge_e": 1.76}, "top_over_the_lowest_form_eV": {"r²SCAN": 1.46}}, {"hop": 2, "between_forms": ["D", "A"], "atoms_that_move_A": [["Si", 1.73]], "Si_at_the_top": {"height_A": 0.54, "neighbours_A": {"O": [1.68, 1.74]}, "next_atom_beyond_those_A": 2.17, "Voronoi_volume_A3": 10.1, "Bader_charge_e": 1.82}, "top_over_its_two_ends_eV": {"r²SCAN": [0.25, 1.5]}, "top_over_the_lowest_form_eV": {"r²SCAN": 1.5}}, {"hop": 3, "between_forms": ["one that isn't listed", "A"], "atoms_that_move_A": [["Cu", 2.17], ["Si", 1.84]], "Si_at_the_top": {"height_A": -0.13, "neighbours_A": {"O": [1.7]}, "next_atom_beyond_those_A": 2.18, "Voronoi_volume_A3": 11.8, "Bader_charge_e": 0.93}, "top_over_the_lowest_form_eV": {"r²SCAN": 1.53}}], "lowest_route_along_[-101]": {"hops_in_a_repeat": 9, "repeat_A": {"[-101]": 8.85, "[1-21]": 2.19}, "highest_hop": 3, "migration_barrier_eV": {"r²SCAN": 1.53, "PBEsol": 1.72, "RPBE": 1.31}}, "lowest_route_along_[1-21]": {"hops_in_a_repeat": 9, "repeat_A": {"[-101]": 8.85, "[1-21]": 2.19}, "highest_hop": 3, "migration_barrier_eV": {"r²SCAN": 1.53, "PBEsol": 1.72, "RPBE": 1.31}}}], "result": {"in the perfect crystal": {"carried_in_r²SCAN_by": "Si in place of Cu, with one Cu vacancy", "activation_energy_eV": {"r²SCAN": 1.81, "PBEsol": 1.87, "RPBE": 1.56}}, "along [-101]": {"carried_in_r²SCAN_by": "Si in place of Cu, with one Cu vacancy", "activation_energy_eV": {"r²SCAN": 1.97, "PBEsol": 2.08, "RPBE": 1.65}}, "along [1-21]": {"carried_in_r²SCAN_by": "Si in place of Cu, with one Cu vacancy", "activation_energy_eV": {"r²SCAN": 1.97, "PBEsol": 2.08, "RPBE": 1.65}}, "easiest_direction_less_the_perfect_crystal_eV": {"r²SCAN": 0.16, "PBEsol": 0.22, "RPBE": 0.08}, "with_the_segregation_energy_counted": {"about": "That difference plus the segregation energy is the change in the activation energy of the flux of Si, while it's dilute and in equilibrium with the perfect crystal. A strongly bound one soon fills its sites, and then gains less."}, "log10_rates": {"about": "The common logarithm of (kT/h) exp(−E/kT), per second, with that activation energy as E. The prefactor is assumed, and entropies and correlation are left out, so it may be off by a few powers of ten.", "at_100_C": {"easiest direction": {"r²SCAN": -13.7, "PBEsol": -15.2, "RPBE": -9.4, "spread": 5.8}, "perfect crystal": {"r²SCAN": -11.6, "PBEsol": -12.4, "RPBE": -8.2, "spread": 4.2}}, "at_400_C": {"easiest direction": {"r²SCAN": -1.6, "PBEsol": -2.4, "RPBE": 0.8, "spread": 3.2}, "perfect crystal": {"r²SCAN": -0.4, "PBEsol": -0.9, "RPBE": 1.5, "spread": 2.4}}}}, "structures": {"of": "Si in place of Cu, with one Cu vacancy, at the interface, relaxed in r²SCAN", "cell_A": [[8.8491, 2.1896, 0.0], [-6.3208, 6.5688, 0.0], [0.0, 0.0, 25.072]], "interface_at_z_A": 12.54, "symbols": "O O O O O O O O O O O O Al Al Al Al Cu Cu Cu Cu Cu Cu Cu Cu Cu Cu Cu Cu Cu Al Al Al Al O O O O O O O O O O O O Al Al Al Al Al Al Al Al O O O O O O O O O O O O Al Al Al Al Al Al Al Al O O O O O O O O O O O O Al Al Al Al Al Al Al Al Cu Cu Cu Cu Cu Cu Cu Cu Cu Cu Cu Cu Cu Cu Cu Cu Cu Cu Cu Cu Cu Cu Cu Cu Cu Cu Cu Cu Cu Cu Cu Cu Cu Cu Cu Cu Cu Cu Cu Cu Cu Cu Cu Cu Cu Cu Cu Cu Cu Cu Cu Cu Cu Cu Cu Cu Cu Cu Cu Cu Cu Cu Cu Cu Cu Cu Cu Cu Cu Cu Cu Cu Cu Cu Cu Cu Cu Cu Cu Cu Si", "lowest_form_A": [[1.09, 8.31, 20.95], [-5.21, 5.55, 20.95], [0.33, 1.47, 20.95], [4.24, 5.03, 20.96], [-2.05, 2.28, 20.99], [-2.84, 4.76, 20.97], [-3.32, 7.21, 20.99], [-0.78, 6.64, 20.97], [4.77, 2.58, 20.96], [-0.18, 3.92, 20.97], [2.38, 3.34, 20.96], [1.58, 5.84, 20.99], [3.16, 6.22, 21.51], [6.34, 2.92, 21.51], [-1.26, 5.11, 21.52], [1.89, 1.81, 21.51], [3.82, 5.11, 23.73], [2.57, 7.31, 23.79], [7.57, 2.88, 23.79], [-2.49, 2.88, 23.58], [-3.76, 5.08, 23.58], [1.24, 0.76, 23.79], [0.01, 2.96, 23.58], [-1.26, 5.11, 23.91], [-2.58, 7.28, 23.58], [2.52, 2.94, 23.73], [1.28, 5.16, 23.58], [-0.04, 7.29, 23.58], [5.05, 2.9, 23.73], [4.35, 1.11, 13.51], [1.3, 4.21, 13.53], [-6.23, 6.82, 13.5], [5.8, 5.47, 13.61], [0.3, 5.61, 14.23], [-2.33, 6.2, 14.36], [-1.54, 3.67, 14.32], [3.41, 2.28, 14.37], [0.82, 2.81, 14.35], [-4.74, 6.9, 14.38], [-4.18, 4.46, 14.28], [2.06, 7.31, 14.11], [2.79, 4.72, 14.32], [-1.08, 1.16, 14.34], [5.23, 3.98, 14.34], [-0.29, 7.93, 14.21], [-1.26, 5.1, 15.28], [1.93, 1.83, 15.32], [3.2, 6.21, 15.22], [6.35, 2.94, 15.28], [-0.61, 2.56, 15.51], [-3.77, 5.85, 15.61], [3.81, 3.66, 15.62], [0.63, 6.93, 15.84], [6.74, 4.29, 16.53], [0.53, 1.5, 16.55], [-0.25, 4.12, 16.49], [3.54, 7.56, 16.48], [-2.63, 4.78, 16.54], [2.89, 0.8, 16.56], [2.33, 3.19, 16.56], [4.98, 2.56, 16.51], [4.16, 5.2, 16.52], [-0.88, 6.47, 16.54], [1.82, 5.85, 16.51], [7.33, 1.91, 16.53], [-6.29, 6.59, 17.45], [-3.14, 3.28, 17.44], [-1.9, 7.68, 17.48], [1.27, 4.36, 17.46], [-1.26, 5.1, 17.91], [1.9, 1.83, 17.91], [3.19, 6.2, 17.89], [6.33, 2.94, 17.9], [0.86, 3.02, 18.76], [-1.77, 3.61, 18.76], [-0.97, 1.04, 18.75], [-2.29, 6.3, 18.77], [-4.92, 6.89, 18.75], [-4.12, 4.33, 18.74], [5.28, 4.12, 18.75], [2.65, 4.71, 18.76], [3.46, 2.13, 18.77], [2.12, 7.39, 18.73], [-0.5, 7.99, 18.74], [0.3, 5.42, 18.74], [-0.63, 2.55, 19.81], [-3.78, 5.84, 19.81], [3.79, 3.65, 19.82], [0.64, 6.93, 19.8], [-6.32, 6.57, 20.02], [5.68, 5.48, 20.04], [4.43, 1.1, 20.05], [1.27, 4.37, 20.04], [5.03, 4.35, 0.68], [3.78, 6.55, 0.71], [-6.35, 6.55, 0.75], [-1.29, 2.2, 0.66], [-2.59, 4.32, 0.69], [-3.81, 6.53, 0.66], [1.21, 2.19, 0.71], [0.01, 4.35, 0.71], [-1.32, 6.59, 0.7], [3.74, 2.16, 0.67], [2.49, 4.38, 0.68], [1.2, 6.55, 0.66], [6.28, 2.15, 0.7], [6.26, 3.61, 2.74], [4.98, 5.79, 2.77], [-5.12, 5.8, 2.78], [-0.07, 1.43, 2.78], [-1.33, 3.62, 2.76], [-2.59, 5.79, 2.75], [2.45, 1.42, 2.75], [1.21, 3.61, 2.78], [-0.07, 5.8, 2.75], [4.98, 1.43, 2.76], [3.72, 3.61, 2.74], [2.45, 5.81, 2.74], [1.19, 7.99, 2.76], [-2.63, 2.86, 4.83], [-3.89, 5.05, 4.83], [1.16, 0.68, 4.85], [-0.1, 2.87, 4.85], [-1.36, 5.05, 4.84], [-2.63, 7.24, 4.82], [2.43, 2.86, 4.85], [1.16, 5.06, 4.84], [-0.1, 7.24, 4.83], [4.95, 2.86, 4.82], [3.68, 5.05, 4.82], [2.42, 7.26, 4.84], [7.48, 2.87, 4.85], [-1.4, 2.13, 6.94], [-2.66, 4.3, 6.9], [-3.93, 6.5, 6.91], [1.12, 2.13, 6.93], [-0.13, 4.31, 6.94], [-1.4, 6.5, 6.9], [3.66, 2.1, 6.91], [2.38, 4.32, 6.93], [1.12, 6.51, 6.93], [6.18, 2.12, 6.9], [4.92, 4.29, 6.88], [3.64, 6.5, 6.87], [-6.47, 6.51, 6.93], [-0.15, 1.39, 9.03], [-1.44, 3.56, 9.03], [-2.68, 5.76, 8.95], [2.36, 1.38, 9.02], [1.1, 3.58, 9.03], [-0.18, 5.74, 9.03], [4.91, 1.35, 8.97], [3.62, 3.54, 8.95], [2.34, 5.79, 9.0], [1.08, 7.95, 9.01], [6.17, 3.55, 8.99], [4.88, 5.72, 8.88], [-5.25, 5.75, 8.95], [1.09, 0.59, 11.12], [-0.19, 2.85, 11.14], [-1.54, 4.98, 11.14], [-2.7, 7.21, 11.07], [2.32, 2.86, 11.11], [1.06, 5.03, 11.17], [-0.22, 7.18, 11.13], [4.89, 2.77, 10.98], [3.59, 5.02, 10.94], [2.31, 7.24, 11.14], [7.45, 2.85, 11.13], [-2.77, 2.79, 11.08], [-4.0, 4.91, 10.84], [3.84, 3.69, 12.86], [-3.78, 5.95, 12.85], [0.69, 6.92, 13.19]], "top_of_the_easiest_route_A": [[1.09, 8.31, 20.95], [-5.21, 5.55, 20.95], [0.33, 1.47, 20.95], [4.24, 5.03, 20.96], [-2.05, 2.28, 20.99], [-2.84, 4.76, 20.97], [-3.32, 7.21, 20.99], [-0.78, 6.64, 20.97], [4.77, 2.58, 20.96], [-0.18, 3.92, 20.97], [2.38, 3.34, 20.96], [1.58, 5.84, 20.99], [3.16, 6.22, 21.51], [6.34, 2.92, 21.51], [-1.26, 5.11, 21.52], [1.89, 1.81, 21.51], [3.82, 5.11, 23.73], [2.57, 7.31, 23.79], [7.57, 2.88, 23.79], [-2.49, 2.88, 23.58], [-3.76, 5.08, 23.58], [1.24, 0.76, 23.79], [0.01, 2.96, 23.58], [-1.26, 5.11, 23.91], [-2.58, 7.28, 23.58], [2.52, 2.94, 23.73], [1.28, 5.16, 23.58], [-0.04, 7.29, 23.58], [5.05, 2.9, 23.73], [4.49, 1.51, 13.37], [1.41, 4.18, 13.54], [-6.28, 6.6, 13.66], [5.82, 5.5, 13.66], [0.32, 5.48, 14.27], [-1.93, 6.22, 13.71], [-1.52, 3.68, 14.35], [3.4, 2.28, 14.41], [0.85, 2.82, 14.37], [-4.68, 6.87, 14.42], [-4.08, 4.52, 14.37], [2.11, 7.26, 14.34], [2.88, 4.72, 14.32], [-1.04, 1.17, 14.33], [5.26, 3.98, 14.34], [-0.29, 7.95, 14.23], [-1.21, 5.08, 15.35], [1.94, 1.83, 15.33], [3.21, 6.2, 15.25], [6.38, 2.91, 15.26], [-0.58, 2.54, 15.51], [-3.87, 5.82, 15.75], [3.83, 3.65, 15.63], [0.73, 6.98, 15.58], [6.75, 4.29, 16.52], [0.56, 1.48, 16.55], [-0.26, 4.08, 16.55], [3.53, 7.55, 16.59], [-2.61, 4.81, 16.53], [2.93, 0.78, 16.54], [2.34, 3.18, 16.58], [4.99, 2.58, 16.53], [4.18, 5.2, 16.53], [-0.84, 6.49, 16.44], [1.8, 5.84, 16.51], [7.32, 1.9, 16.54], [-6.32, 6.59, 17.48], [-3.13, 3.28, 17.45], [-1.85, 7.66, 17.45], [1.29, 4.38, 17.45], [-1.24, 5.1, 17.93], [1.91, 1.84, 17.92], [3.17, 6.2, 17.9], [6.33, 2.93, 17.89], [0.86, 3.02, 18.77], [-1.77, 3.61, 18.76], [-0.97, 1.04, 18.76], [-2.28, 6.3, 18.75], [-4.92, 6.9, 18.76], [-4.12, 4.32, 18.75], [5.29, 4.11, 18.76], [2.66, 4.71, 18.76], [3.47, 2.13, 18.76], [2.12, 7.39, 18.76], [-0.49, 7.98, 18.74], [0.31, 5.42, 18.75], [-0.63, 2.55, 19.81], [-3.78, 5.84, 19.8], [3.8, 3.65, 19.81], [0.64, 6.93, 19.81], [-6.32, 6.57, 20.03], [5.68, 5.48, 20.04], [4.44, 1.1, 20.04], [1.27, 4.37, 20.04], [5.01, 4.35, 0.68], [3.76, 6.56, 0.71], [-6.37, 6.55, 0.74], [-1.31, 2.2, 0.66], [-2.61, 4.33, 0.68], [-3.83, 6.53, 0.66], [1.19, 2.19, 0.7], [-0.01, 4.35, 0.71], [-1.34, 6.59, 0.7], [3.72, 2.17, 0.66], [2.47, 4.38, 0.67], [1.18, 6.55, 0.65], [6.26, 2.15, 0.69], [6.22, 3.61, 2.73], [4.94, 5.79, 2.76], [-5.16, 5.8, 2.77], [-0.11, 1.44, 2.77], [-1.37, 3.62, 2.74], [-2.64, 5.79, 2.74], [2.41, 1.42, 2.73], [1.16, 3.62, 2.77], [-0.12, 5.81, 2.74], [4.94, 1.44, 2.75], [3.68, 3.62, 2.73], [2.41, 5.82, 2.73], [1.15, 8.0, 2.75], [-2.69, 2.87, 4.81], [-3.95, 5.06, 4.82], [1.1, 0.69, 4.84], [-0.16, 2.88, 4.83], [-1.42, 5.06, 4.82], [-2.7, 7.25, 4.79], [2.36, 2.87, 4.83], [1.1, 5.07, 4.82], [-0.17, 7.25, 4.8], [4.89, 2.87, 4.8], [3.62, 5.06, 4.81], [2.36, 7.26, 4.82], [7.42, 2.88, 4.83], [-1.48, 2.13, 6.92], [-2.74, 4.31, 6.89], [-4.01, 6.51, 6.89], [1.04, 2.14, 6.92], [-0.21, 4.31, 6.92], [-1.48, 6.5, 6.86], [3.57, 2.12, 6.87], [2.3, 4.33, 6.9], [1.03, 6.52, 6.88], [6.1, 2.13, 6.87], [4.84, 4.3, 6.86], [3.56, 6.51, 6.86], [-6.54, 6.52, 6.91], [-0.25, 1.4, 9.02], [-1.54, 3.56, 9.01], [-2.78, 5.76, 8.92], [2.24, 1.4, 8.98], [1.0, 3.59, 9.04], [-0.28, 5.75, 8.96], [4.79, 1.37, 8.9], [3.52, 3.55, 8.91], [2.21, 5.81, 8.95], [0.99, 7.97, 8.98], [6.06, 3.56, 8.97], [4.78, 5.73, 8.87], [-5.33, 5.77, 8.93], [0.98, 0.6, 11.14], [-2.84, 7.24, 10.97], [2.22, 2.89, 11.15], [0.88, 5.03, 11.18], [-1.65, 4.96, 11.06], [4.76, 2.76, 10.96], [3.4, 5.05, 10.86], [2.23, 7.26, 11.09], [7.33, 2.86, 11.08], [-2.92, 2.79, 11.1], [-4.11, 4.92, 10.85], [-0.3, 7.25, 11.0], [3.96, 3.95, 12.79], [-3.84, 6.04, 12.82], [-0.31, 2.82, 11.12], [-0.4, 6.15, 12.94]]}, "notes_on_the_results": {"doubts": ["For Si in place of Cu, with one Cu vacancy, at the interface: the host can rebuild around it into a structure that is 0.20 eV lower in r²SCAN, at the relaxations' settings. That was set aside, so its forms here are only metastable, and a route through rebuilt ones might have a lower top.", "For Si as an interstitial, or on a site beside an interstitial Cu atom, at the interface: at its highest point in either direction the two sides have sheared by 0.5 Å, which one defect couldn't do to a wide interface, so that barrier may depend on the cell's width.", "That was set aside, so its forms here are only metastable, and a route through rebuilt ones might have a lower top."]}, "run_times": ["search for forms and paths on the learned potential PET-MAD, 33 runs (107 to 176 atoms): 2 to 3,763 s each on 8 vCPUs (AMD EPYC, AMD EPYC 9755, Intel Xeon).", "search for forms and paths on the learned potential PET-MAD, 5 runs (174 to 176 atoms): 31 to 7,232 s each on 16 vCPUs (AMD EPYC, AMD EPYC 9755).", "force constants on the learned potential PET-MAD, from which DFT's optimiser starts, 23 runs (174 to 176 atoms): 59 to 503 s each on 8 vCPUs (AMD EPYC, AMD EPYC 9755, Intel Xeon).", "r²SCAN relaxations of forms, paths and saddles in the DFT code, 35 runs (174 to 176 atoms): 10 to 166 s each on one H100.", "r²SCAN single point, with a search for lower electronic states, in the DFT code, 25 runs (107 to 176 atoms): 37 to 70 s each on one H100.", "PBEsol stresses of the perfect crystal, for its lattice, in the DFT code (1 atoms): 4 s on 16 vCPUs (AMD EPYC).", "PBEsol single point, with a search for lower electronic states, in the DFT code, 14 runs (107 to 176 atoms): 23 to 41 s each on one H100.", "RPBE stresses of the perfect crystal, for its lattice, in the DFT code (1 atoms): 5 s on 16 vCPUs (AMD EPYC).", "RPBE single point, with a search for lower electronic states, in the DFT code, 14 runs (107 to 176 atoms): 25 to 49 s each on one H100.", "r²SCAN single point, with a search for lower electronic states, in the DFT code, 2 runs (108 to 175 atoms): 441 to 861 s each on 16 vCPUs (AMD EPYC).", "PBEsol single point, with a search for lower electronic states, in the DFT code, 2 runs (108 to 175 atoms): 281 to 433 s each on 16 vCPUs (AMD EPYC).", "RPBE single point, with a search for lower electronic states, in the DFT code, 2 runs (108 to 175 atoms): 298 to 489 s each on 16 vCPUs (AMD EPYC).", "r²SCAN relaxations of forms, paths and saddles in the DFT code, 5 runs (107 to 108 atoms): 219 to 462 s each on 8 vCPUs (AMD EPYC 9755)."]}